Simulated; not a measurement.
{"formula": "NiCu3", "space_group": "I4/mmm", "property": "relaxed structure and formation energy", "method": {"name": "r²SCAN", "program": "dft", "known_error": "On alloys and other crystals with few anions or none in our tests, it missed measured formation enthalpies by 0.05 eV per atom and volumes by 1.5% on average. Its competing phases and elements may have used one too. Put on one zero, their energies agreed within 0.13 meV per atom in nine of ten, but about one magnetic run in fifty ended in another state."}, "notes": ["A learned potential took the relaxation's first steps, and DFT finished it. No distortion of lower symmetry was looked for, except any that an order of spins or orbitals brings, so the crystal may be unstable against one.", "The hull is built from a list of measured and predicted phases of these elements, in the same method. Most of those were relaxed by a learned potential and then loosely by DFT, which in a few left the potential's cell as it was.", "In our tests the cohesive energies of 22 transition metals missed by 0.4 eV per atom on average, and a compound carries its elements' errors in proportion.", "The states at the Fermi level are averaged over about 0.1 eV.", "A label such as Cu1 counts that element's sites, in the structure's order.", "The formation energy is relative to ferromagnetic fcc Ni and fcc Cu."], "values": {"formation_energy_eV_per_atom": 0.03, "energy_above_hull_meV_per_atom": 30, "cohesive_energy_eV_per_atom": 4.05, "band_gap_eV": 0.0, "states_at_fermi_level_per_eV_per_atom": 0.41, "unenhanced_sommerfeld_coefficient_mJ_per_K2_per_mol_of_atoms": 0.97, "density_g_per_cm3": 9.3, "volume_Å3_per_atom": 11.13, "magnetic_order": "none", "dimensions_of_bonding": 3, "is_polar": false, "nearest_neighbours_Å": {"Cu–Cu": 2.5, "Ni–Cu": 2.5}, "neighbours": {"Ni": "12 Cu (8 at 2.50 and 4 at 2.53 Å) [cuboctahedron]", "Cu1": "8 Cu at 2.50 Å and 4 Ni at 2.53 Å [cuboctahedron]", "Cu2": "4 Ni at 2.50 Å and 8 Cu (4 at 2.50 and 4 at 2.53 Å) [cuboctahedron]"}, "shortest_distances_of_other_pairs_Å": {"Ni–Ni": 3.57}, "lowest_mixture_of_other_formulas": [{"formula": "Cu", "share_of_atoms": 0.75}, {"formula": "Ni", "share_of_atoms": 0.25}], "energy_above_that_mixture_meV_per_atom": 30}, "measured": ["Measured on Cu0.75Ni0.25 (alloy, Fm-3m): band gap 0 eV (metallic, no gap)."], "structure": {"cell": {"a": 3.573, "c": 6.974}, "sites": [["Ni", "2a", 0, 0, 0], ["Cu", "2b", 0, 0, 0.5], ["Cu", "4d", 0, 0.5, 0.25]], "relaxed_in": "r²SCAN", "before_relaxation": {"source": "a calculated one from the Alexandria database", "space_group": "I4/mmm", "cell": {"a": 3.635, "c": 7.012}, "sites": [["Ni", "2a", 0, 0, 0], ["Cu", "2b", 0, 0, 0.5], ["Cu", "4d", 0, 0.5, 0.25]]}}, "notes_on_the_results": {"notes": ["Another structure of this formula, one built by analogy with a form of PdCu₃, in space group P4/mmm, lies 4 meV per atom below the crystal, which counts as a tie, and has nearly the same volume.", "No lower state came from starting with parallel or opposed spins. The first, coarse run had moments, which died in the relaxation."]}, "run_times": {"relaxation_and_ground_state": ["The learned potential PET-OMat, first guess at the structure, which DFT may not use (4 atoms): 12 s on 4 vCPUs (Intel Xeon).", "r²SCAN single point, 9 runs: from 5 s (4 atoms, 10×10×10 k-mesh, light settings) to 15 s (8 atoms, 432 k-points, spin-polarised, light settings) on 4 vCPUs, summing to 86 s.", "r²SCAN single point (8 atoms, 500 k-points, spin-polarised, light settings): 11 s on 16 vCPUs (AMD EPYC).", "r²SCAN relaxation, 2 runs (4 atoms, 864 k-points, spin-polarised, 5 steps): 10 to 13 s each on 4 vCPUs (AMD EPYC).", "r²SCAN relaxation (4 atoms, 4,800 k-points, 7 steps): 13 s on 16 vCPUs (AMD EPYC).", "r²SCAN single point with band energies (4 atoms, 972 k-points, bands at 399 k-points): 12 s on 4 vCPUs (AMD EPYC).", "Together these used 15 vCPU-minutes."]}}